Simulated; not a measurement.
{"formula": "GaAs", "space_group": "F-43m", "property": "point defect", "of": {"defect": "Si on As's site"}, "method": {"name": "r²SCAN supercell at one k-point, searched from several starting structures in PBEsol, corrected for its size, and set against HSE06's band edges, with the energies of the states that are stable or nearly so from a larger supercell of 128 atoms", "program": "VASP 6.6.1, with our DFT code for the band edges and the permittivity, and pydefect 0.10.1 for the correction", "known_error": "Twenty-four acceptors' levels were 0.26 eV from measured ones on average, and mostly too deep; formation energies were 0.5 eV off for Schottky and Frenkel pairs, nearly all in halides, and a like calculation of neutral oxygen vacancies was 0.8 eV off; those tests had no larger supercell, with which 21 acceptors' error fell from 0.22 to 0.16 eV."}, "notes": ["Charges from +1 to −1 were calculated, in a supercell of 54 atoms whose images lie 12.0 Å apart. There, at one mean-value k-point, away from Γ, VASP relaxed six defect structures with PBEsol, and then, with r²SCAN, the best at each charge that the defect held. A relaxation stops, often at its first step in the second functional, once it is predicted to gain under 4 meV more in the first or 8 meV in the second, and that gain is counted. One that runs out of steps may have up to 50 meV left. The size correction (after Kumagai and Oba) uses a static permittivity of 13.6.", "Only the nearest neighbours are listed, so longer bonds may be left out."], "values": {"host_band_gap_eV": 1.35, "stable_charges": [0, -1], "transition_levels": [{"charges": "0/-1", "above_valence_band_eV": 0.03, "below_conduction_band_eV": 1.32, "kind": "shallow acceptor"}], "formation_energy_with_fermi_level_at_valence_band_top_eV": {"0": 0.9, "-1": 0.93}, "formation_energy_with_fermi_level_in_mid_gap_eV": 0.26, "growth_for_these_energies": {"favours_the_defect": "most", "chemical_potentials_from_elements_at_0_K_eV": {"Si": 0.0, "As": -0.91}, "in_equilibrium_with": ["elemental Ga", "elemental Si"]}}, "measured": ["Measured on GaAs (F-43m): defect level above the valence band 0.035 eV (for Si, simple acceptor).", "Measured on GaAs (F-43m): defect level above the valence band 34.5 meV, or 0.0345 eV (for Si, acceptor on As site).", "Measured on GaAs (F-43m): defect level above the valence band 34.8 meV (for Si, acceptor, As site).", "Measured on GaAs (F-43m): defect level above the valence band 0.1 eV (for Si, deeper Si-related acceptor level, approximate, luminescence).", "Measured on GaAs (zincblende, F-43m): defect level above the valence band 0.03 eV (for Si, acceptor)."], "structure": {"cell": {"a": 5.666}, "sites": [["Ga", "4a", 0, 0, 0], ["As", "4c", 0.25, 0.25, 0.25]], "relaxed_in": "r²SCAN", "starting_structure": "a measured one from the Crystallography Open Database"}, "ground_state": {"method": "r²SCAN", "program": "our DFT code", "energy_above_hull_meV_per_atom": 0, "magnetic_order": "none"}, "notes_on_the_results": {"notes": ["Aligned by the mean electrostatic potential, HSE06's valence-band top lies 0.16 eV below r²SCAN's, and its conduction-band bottom 0.25 eV above r²SCAN's, whose gap is 0.94 eV with the supercell's settings. Unless it is said below, a deep level stays put while those edges move, so its depth changes by that edge's shift.", "With r²SCAN, VASP also relaxed the states that are stable or nearly so in a larger supercell, of 128 atoms whose images lie 16.0 Å apart, and corrected them likewise. That changed their energies by 0.00 eV at −1. The results include those changes, while the structures and any other state's energy are the first cell's. Counting from the valence-band top, the first cell alone gave (0/−1) shallow, about 0.031 eV from the valence-band top by a hydrogen-like model.", "The level (0/−1) is shallow: no deeper state of its hole was found by a search that began in PBEsol, and a hydrogen-like model with a calculated band mass of 0.41 free-electron masses binds it by roughly 0.031 eV.", "At a charge of −1, it has 4 Ga at 2.37 Å, where As had 4 Ga at 2.45 Å.", "With the Fermi level less than 0.42 eV below the conduction-band bottom its energy is below zero, so it would form until it had pushed the Fermi level back.", "The remaining notes are on the crystal's structure and ground state.", "At its size, the gap in r²SCAN is typically 20 to 40% too narrow, by our tests, and can be under half the real one."]}, "run_times": {"this_property": ["Our DFT code, r²SCAN single point (2 atoms, 6×6×6 k-mesh): 3 s on 4 vCPUs (AMD EPYC).", "Our DFT code, HSE06 single point with band energies (2 atoms, 7×7×7 k-mesh, bands at 1 k-point): 8 s on 16 vCPUs (AMD EPYC).", "Our DFT code, r²SCAN single point with band energies (2 atoms, 7×7×7 k-mesh, bands at 4 k-points): 4 s on 4 vCPUs (AMD EPYC).", "Our DFT code, r²SCAN DFPT Γ-point phonons, permittivity and Born charges with their ground state (2 atoms, 8×8×8 k-mesh, 8×8×8 k-mesh for the density and further k-points of its own for the field's response): 16 s on 4 vCPUs (Intel Xeon).", "pydefect, finite-size charge corrections, 7 runs: 2 to 3 s each on 4 vCPUs (AMD EPYC), summing to 19 s.", "Its runs, timed or not, include those on the perfect crystal, and any on an element, but not those behind its hull of competing phases."]}}